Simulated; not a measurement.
{"formula": "Ba2SiSe2S2", "space_group": "P2_1/m", "property": "lattice thermal conductivity", "of": {"temperature_K": 600}, "method": {"name": "the phonons' Boltzmann equation with three-phonon, four-phonon and isotope scattering, and wave-like tunnelling between branches, on forces from r²SCAN+rVV10", "program": "The DFT code, phono3py 4.13 and FourPhonon 1.3, with our own scripts for the force constants", "known_error": "In our tests near 300 K, some in PBEsol, crystals that were too anharmonic for this method or had imaginary modes came out at 0.3 to 4 times the measured value."}, "notes": ["Se and S are ordered here on sites with like surroundings, over which a real sample may mix them at random. The conductivity is the ordered model's. Scattering by disorder is left out, so the disordered alloy's may be several times lower, above all where it mixes unlike masses.", "An element's sites are numbered in the order in which the structure lists them.", "Wavevectors q are in the reciprocal axes of the conventional cell.", "The remaining notes are on the crystal's structure and ground state.", "The gap in r²SCAN+rVV10 is typically 20 to 30% too narrow, by our tests."], "caution": "Some of these results are doubtful; see the notes after them.", "structure": {"cell": {"a": 6.559, "b": 6.989, "c": 9.113, "beta": 109.89}, "sites": [["Ba", "2e", 0.1688, 0.25, 0.4053], ["Ba", "2e", 0.296, 0.25, 0.9637], ["Si", "2e", 0.6958, 0.25, 0.7797], ["Se", "4f", 0.476, 0.5079, 0.7128], ["S", "2e", 0.8459, 0.25, 0.029], ["S", "2e", 0.9145, 0.25, 0.6542]], "relaxed_in": "r²SCAN+rVV10", "starting_structure": "a calculated one from the Open Quantum Materials Database"}, "values": {"conductivity_W_per_m_K": null}, "ground_state": {"method": "r²SCAN+rVV10", "program": "dft", "energy_above_hull_meV_per_atom": 37, "magnetic_order": "none"}, "notes_on_the_results": {"notes": ["The conductivity isn't settled, since at 600 K the calculated widths of its phonons are on average 17.0% of their frequencies, counting none as over 100%, and we trust this perturbation theory only up to 8%. Without four-phonon scattering, whose calculated rates are unsure once they are so high, the mean width would be 7.8%. The fitted force constants give no imaginary phonon.", "The solution itself came to 0.33 W/(m K), as a mean over directions. That and the figures below may be far off, and count as no values. In our tests, crystals that were too anharmonic mostly came out at 0.4 to 0.9 times their measured conductivities, but CuI at 4 times. The force constants were fitted to the forces in 100 randomly displaced supercells, with Born charges found by perturbation theory with r²SCAN.", "By direction, the solution came to 0.31 W/(m K) along a, 0.34 along b and 0.36 along c, and its principal values are 0.30, 0.34 and 0.36. The lowest lies 5° from the normal to b and c.", "The heat capacity is 1.44 MJ/(m³ K). In displacements as large as classical thermal motion's, the cubic forces are 26% of the harmonic ones. The strongest bonds set that figure, which says little of a loosely held atom. Over all the modes, most of which carry little heat, the phonons' widths are on average 17.0% of their frequencies, and would be 7.8% without four-phonon scattering. Four-phonon collisions make 36% of the scattering of those that carry the heat.", "Half of the heat is carried by phonons below 30 cm⁻¹, and nine tenths below 170, in a spectrum that reaches 548 and whose widest gap runs from 325 to 424. Half is carried by free paths of over 1.7 nm, in modes that hold 0.88% of the heat capacity. Half is carried by phonons that are faster than 1.7 km/s, and half by those that live longer than 1.1 ps. These medians follow whichever modes still carry the heat, so more scattering can raise them.", "By frequency, in steps of 50 cm⁻¹ from zero, the shares of the heat are 62, 16, 9, 5, 2, 0, 0, 0 and 2%, with 5% above 450. By branch, counted from the lowest at each wavevector, the first 6 carry 18, 26, 14, 2, 1 and 1%, and the other 36 together 36%.", "These are the 8 modes with the largest shares of the heat on this mesh of 567 wavevectors, each with its number of equivalent wavevectors, its frequency, speed and lifetime, and their joint share: branch 2 at q = (0, 0, 1/7), ×2, 13 cm⁻¹, 2.7 km/s, 15 ps, 4.8%; branch 3 at q = (0, 0, 1/7), ×2, 21 cm⁻¹, 3.7 km/s, 5.4 ps, 3.3%; branch 1 at q = (1/9, 0, −1/7), ×2, 11 cm⁻¹, 1.9 km/s, 18 ps, 3.0%; branch 2 at q = (1/9, 0, 0), ×2, 15 cm⁻¹, 2.6 km/s, 9.3 ps, 3.0%; branch 3 at q = (1/9, 0, 0), ×2, 18 cm⁻¹, 3.1 km/s, 5.4 ps, 2.5%; branch 2 at q = (1/9, 1/9, 0), ×4, 19 cm⁻¹, 2.6 km/s, 4.1 ps, 2.2%; branch 2 at q = (0, 1/9, 0), ×2, 12 cm⁻¹, 2.2 km/s, 9.3 ps, 1.9%; branch 1 at q = (0, 1/9, 1/7), ×4, 14 cm⁻¹, 2.2 km/s, 4.5 ps, 1.7%. The modes nearest Γ also stand for the longer waves that the mesh misses, so their shares, and those of the lowest frequencies, depend on the mesh. The four-phonon rates are sampled at random, so the lifetime and share of a mode that is scattered mostly that way can be far off.", "It would be 43% higher without four-phonon scattering, 1% higher with one isotope of each element, and the same by relaxation times, which treat every collision as resisting the flow. Tunnelling between modes gives 55% of it, or 0.18 W/(m K), which is left out of the shares of the heat above. Our own correction for the longest sound waves, which phono3py's mesh samples poorly, gives 7% of the conductivity. In grains of 100 nm, whose walls scatter every phonon, it is 0.32 W/(m K), or 97% as much. That includes 0.18 W/(m K) of tunnelling, which was calculated again with the walls' scattering added to the modes' widths. Of the heat in those grains, tunnelling aside, half is carried below 35 cm⁻¹ and nine tenths below 175, and the lowest three branches carry 56%. With tunnelling, the conductivity within such a grain is 0.30 W/(m K) along a, 0.33 along b and 0.34 along c. Tunnelling isn't calculated again for the mean values without four-phonon scattering and with one isotope of each element, but is held at 0.18 W/(m K).", "By the fitted force constants, the lowest optical mode at Γ is 28 cm⁻¹, with 40% of its kinetic energy on S (24% on S1 and 16% on S2), 31% on Se and 24% on Ba (14% on Ba1 and 10% on Ba2); and the lowest mode of the waves that double the cell, at q = (1/2, 0, 1/2), is 18 cm⁻¹, with 51% of its kinetic energy on S (27% on S1 and 24% on S2) and 37% on Se. Under 40 cm⁻¹ the fit can be off by tens of cm⁻¹, and can hide a weak instability. A mode can be low because its atoms are heavy, so these shares needn't show which atom is held most loosely.", "At 600 K its phonons are strongly damped. Heat then also shifts their frequencies, which is left out, and can change the value by a third or more.", "A separate calculation of its harmonic spectrum, by frozen waves, found no imaginary mode at its own wavevectors.", "The remaining notes are on the crystal's structure and ground state.", "The crystal lies 37 meV per atom above another structure of this formula, one from OQMD in space group P2_1/m too but with its atoms arranged differently."]}, "run_times": {"this_property": ["Drawing of randomly displaced supercells: 1 s on 4 vCPUs (AMD EPYC).", "r²SCAN+rVV10 single point, 104 runs: from 9 s (56 atoms, 4 k-points) to 62 s (70 atoms, 12 k-points) on 16 vCPUs, summing to 39 min.", "r²SCAN DFPT permittivity and Born charges with their ground state (14 atoms, 48 k-points, further k-points of its own for the field's response): 2.3 min on 16 vCPUs (Intel Xeon).", "phono3py and FourPhonon, phonon Boltzmann transport with three-phonon scattering and randomly sampled four-phonon processes, after a fit of force constants to given forces (14 atoms, 567 three-phonon q-points): 4.8 min on 16 vCPUs (AMD EPYC).", "Together these used 12 vCPU-hours."]}}